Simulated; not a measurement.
{"formula": "CaCr4C4", "space_group": "I4/m", "property": "magnetocrystalline anisotropy and orbital moments", "method": {"name": "r²SCAN with spin–orbit coupling, in the projected form, by second variation, summed by tetrahedra, without the spins' canting", "program": "dft", "known_error": "On 20 ferromagnetic metals in our tests, given their measured structures and orders, it had the measured easy direction for 16 and the anisotropy constant within a factor of two for 10, but another order can reverse its sign. r²SCAN has no unique form for spins that can tilt. On 60 random magnets with small cells, in the DFT code but with smearing, older PAW data and coarser k-meshes, the spin–orbit part in its multicollinear form, which we trust less, differed from the projected form's by a median of 21%, and had the other sign for 6."}, "notes": ["The anisotropy is for 0 K, and includes the dipolar energy. We haven't tested the orbital moments against measurements.", "The remaining notes are on the crystal's structure and ground state.", "r²SCAN puts the magnetic metals Cr, Fe and Co too low in energy beside many of their compounds, so one that has been made can seem unstable, most of all where that element is among its competing phases.", "r²SCAN can give a metal moments that are too large, or that the real one lacks, and can choose the wrong order."], "values": {"anisotropy_constant_MJ_per_m3": -0.5, "anisotropy_energy_meV_per_magnetic_atom": -0.075, "easy_plane_at_right_angles_to": "c", "direction_is_clear_of_the_k_point_error": true, "field_that_turns_it_out_of_the_plane_T": 3.5, "spin_magnetisation_T": 0.36, "orbital_moments_μB": {"spins along c": {"Cr": -0.003}, "spins along a": {"Cr": 0.006}}}, "structure": {"cell": {"a": 7.666, "c": 3.305}, "sites": [["Ca", "2a", 0, 0, 0], ["Cr", "8h", 0.1767, 0.3647, 0], ["C", "8h", 0.2465, 0.6007, 0]], "relaxed_in": "r²SCAN", "starting_structure": "a calculated one, made by putting other elements into a structure from the Materials Project or the Crystallography Open Database and relaxing it with the learned potential PET-OMat"}, "ground_state": {"method": "r²SCAN", "program": "dft", "energy_above_hull_meV_per_atom": 11, "magnetic_order": "ferromagnetic"}, "notes_on_the_results": {"notes": ["Spin–orbit coupling is added to the collinear state by second variation. In r²SCAN the spin moments within atomic spheres are Cr 0.73, C −0.12 μB.", "The spins lie in the plane at right angles to c. Along c they cost 0.075 meV per magnetic atom more, so K = −0.50 MJ/m³, to within about 0.01 from the k-points and how they are summed.", "In meV per magnetic atom, the energy along a less that along c is made of −0.074 from spin–orbit coupling in second variation with smearing, −0.002 from removing the smearing and +0.002 from the dipolar fields between the atoms (without a sample's shape). Half the change in each element's spin–orbit energy is Ca −0.001, Cr −0.074, C +0.000. That splits what two elements cause together equally between them, and would add up to the first part if second order were exact.", "Orbital moments are means over a site's atoms, projected on orthogonalised (Löwdin) atomic orbitals, in second variation, and positive where parallel to the atom's spin.", "As a magnet it has no easy axis, and so no magnetic hardness.", "The dipolar part is summed over the spin density of the run without spin–orbit coupling. It leaves out each atom's field on itself, taking an atom to be all the points that lie nearest to it. With touching spheres as the atoms, it would be +0.001 meV per magnetic atom, in place of +0.002.", "In its projected form, r²SCAN sees the spin density only along the direction that is being tested, so a tilt of the spins away from that direction has no exchange field. Symmetry lets the spins cant when they lie along some of these directions. The projected form leaves out the energy of that canting, which can exceed the whole anisotropy, and reverse its sign.", "The finest k-mesh has 3,000 points. The directions' energies are summed on it by tetrahedra, which have no smearing but converge more slowly with the k-mesh. The density, the spin and orbital moments and the elements' shares have a Gaussian smearing of 0.1 eV. The PAW data and the cutoff, of 528 eV, are the defaults of the DFT code."]}, "run_times": {"this_property": ["r²SCAN single point (9 atoms, 375 k-points, spin-polarised): 28 s on 4 vCPUs (Intel Xeon).", "NumPy and SciPy, dipolar sum over the spin density: 8 s on 4 vCPUs (Intel Xeon).", "r²SCAN single point with force-theorem magnetic anisotropy, continued from the converged state (9 atoms, 375 k-points, 3,000-point k-mesh for the non-self-consistent bands, spin-polarised): 4.3 min on 4 vCPUs (Intel Xeon).", "Together these used 20 vCPU-minutes."]}}